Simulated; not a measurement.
{"formula": "Y2Pt6B", "space_group": "R-3m", "property": "optical response and colour of a metal", "method": {"name": "r²SCAN", "program": "dft", "known_error": "In our tests on 21 metals, its reflectance near 633 nm missed the measured one by 4 percentage points in the median, but by 19 to 28 in copper, TiN and AuAl₂, and in an earlier test by 38 in VN."}, "notes": ["The spectrum is that of independent particles, without local fields or spin–orbit coupling. The free electrons' damping isn't calculated, but taken as 0.1 eV. The transitions between bands are smeared by 0.1 eV, and their lifetimes, which would smooth peaks and dips, are left out.", "A reflectance is a flat surface's at normal incidence, and the colour is that of its mirror reflection in daylight. They and ε are means over polarisations. The film is free-standing and has that mean ε, and the sunlight is AM1.5G. The sphere is far smaller than the wavelength, and a value for a range is a mean over photon energy.", "The lowest plasmon is taken as the first energy at which ε₁ rises through zero with an ε₂ under 2, or under 5 if that zero is sharp. The strongest peak of energy loss can lie far higher. Over 8 eV ε₁ often grazes zero, so the plasmon can be many eV wide, and another zero could have counted. Its energy hasn't been tested against measurement."], "values": {"unscreened_plasma_energy_of_free_electrons_eV": 3.58, "least_unscreened_plasma_energy_over_polarisations_eV": 3.16, "polarisation_of_plasmon_and_onset": "along c", "lowest_plasmon_eV": 12.91, "interband_onset_eV": null, "reflectance_percent": {"450 nm": 60, "550 nm": 59, "633 nm": 56, "650 nm": 55}, "permittivity_at_633_nm": {"ε1": 11, "ε2": 30}, "interband_ε2": {"0.5 eV": 68, "0.75 eV": 31, "1 eV": 19, "1.25 eV": 19, "1.5 eV": 23, "2 eV": 31, "3 eV": 14, "5 eV": 9.8}, "colour_CIELAB": {"L*": 81, "a*": -1, "b*": -1, "C*": 1}, "sunlight_absorbed_by_an_opaque_piece_percent": 44, "daylight_through_a_10_nm_film_percent": 15, "width_of_hyperbolic_range_eV": 0.0, "absorption_of_a_small_sphere_in_water_um2_per_um3": {"400 to 700 nm": 12, "700 to 1350 nm": 4.2}, "mean_interband_ε2_from_800_to_2500_nm": 28}, "structure": {"cell": {"a": 5.793, "c": 15.197}, "sites": [["Y", "6c", 0, 0, 0.2553], ["Pt", "18h", 0.165, 0.835, 0.5779], ["B", "3a", 0, 0, 0]], "relaxed_in": "r²SCAN", "starting_structure": "a calculated one from the Alexandria database"}, "ground_state": {"method": "r²SCAN", "program": "dft", "energy_above_hull_meV_per_atom": 0, "magnetic_order": "none"}, "notes_on_the_results": {"notes": ["The free electrons' plasma energy is 3.58 eV (3.2 across c and 4.3 along c). The plasmon is given for light polarised along c, where the crystal conducts best. That polarisation's ε₁ first rises through zero at 1.31 eV, but with an ε₂ of 19 that is too damped to count as a plasmon. The lowest zero that is sharp, or has little loss, is the plasmon at 12.91 eV.", "Up to 8 eV, the mean ε₂ of the transitions between bands has local peaks of 71 at 0.5 eV and 32 at 2.1 eV. For light polarised along c, the ε₂ of the transitions between bands is already over 1 at 0.3 eV, the lowest energy that is looked at, so no onset is given. A clear window, in which it stays under 1 just above the plasmon, is looked for only where the plasmon lies under 5 eV.", "The absorption of a small sphere of it in water has no strong, clear peak between 0.5 and 5 eV, but rises to 47 μm² per μm³ by 5 eV. The sphere's plasmon needs ε₁ near −3.5 and a small ε₂.", "From 5.00 eV to 6.07 eV, ε₁ is negative for one polarisation and positive for another, and that is the widest of several such stretches. But to count as hyperbolic it has to be larger in size than ε₂ in both, and no such range is 0.05 eV wide. Within that stretch it comes nearest at 5.76 eV, where ε is −1.2 + 7.8i across c and 1.1 + 7.0i along c."]}, "run_times": {"this_property": ["r²SCAN single point with independent-particle optics (9 atoms, 432 k-points, 153 bands, k·p interpolation between the k-points): 88 s on 4 vCPUs (AMD EPYC)."]}}